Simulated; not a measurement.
{"material": "amorphous Y₀.₈Ta₀.₂O₁.₇ on 4H-SiC", "family": "amorphous insulators on GaN and silicon carbide", "design": {"channel": "4H-SiC", "host": "Y", "guest": "Ta", "share": 0.2, "nitrogen": 0}, "what": "one cell of amorphous Y₀.₈Ta₀.₂O₁.₇", "formula": "Ta7Y29O61", "method": "Quenched from the melt with the learned potential PET-MAD, which also gave the vibrations, and relaxed with its cell in r²SCAN (our DFT code). The gap with vibrations is from one snapshot, so its difference from the gap at rest is noisy. A gap is at Γ. It passes over one filled level for every 20 anions, and up to as many empty ones that are spread over fewer than ten atoms. The optical permittivity is from r²SCAN in VASP.", "check_against_measurements": {"summary": "Barriers for holes were compared with 18 photoemission values from three groups, mostly of simple oxides on GaN. A change of insulator within one group's values was 0.63 eV off, against 1.03 eV for predicting no change, but among the metal oxides alone it was hardly better than predicting no change. Barriers for electrons failed the same check (1.6 eV off, no better than no change), and oxynitrides, the interface's own dipole and the other properties are unchecked.", "properties": {"barrier for holes": {"bar": "missed, with an error in a change of 0.63 eV, where 0.5 was allowed and predicting no change gives 1.03", "least_change_taken_as_resolved": "0.65 eV"}}, "failed": {"barrier for electrons": "an error in a change of 1.63 eV, against a bar of 0.50 and 1.60 for predicting no change"}}, "known_limit": "Against 12 measured cases on GaN and SiC, ten of this method's conduction edges were within about 0.8 eV, as often high as low. MgO's was about 3 eV too low, and that of an oxide of Al and Ti 1.5 eV too high. So a change in the barrier for electrons between insulators was no better than predicting none.", "caveats": ["By our own rule, a cell is partly crystallised if its cations' strongest Bragg peak is over half a perfect crystal's. Glassy ones have 0.15 to 0.4 of it, and some lie between.", "The hybrid's gaps of these glasses can miss those of real films by about 2 eV either way. Silica's is 9.9 eV against a measured 8.9 (Afanas'ev and Stesmans, 2000), and MgO's barriers on GaN are 2.3 eV for holes and 0.1 for electrons, against a measured 1.2 and 2.8 (Supardan and colleagues, 2019)."], "quench_ps": 13.8, "partly_crystallised": false, "density_g_cm3": 5.582, "optical_permittivity_zz": 3.823, "gap_ev": {"r2scan": 4.139, "hse06": 5.178, "dielectric_dependent_pbe0": 6.034, "dielectric_dependent_pbe0_with_vibrations": 5.945}, "cations": {"Ta": {"anions_around": 5.714, "median_bond_angstrom": 1.976}, "Y": {"anions_around": 6.345, "median_bond_angstrom": 2.303}}, "largest_force_left_ev_angstrom": 0.044, "structure_from_learned_potential": {"lattice_angstrom": [[11.276, 0.0, 0.0], [0.0, 11.276, 0.0], [0.0, 0.0, 11.276]], "sites_fractional": [["O", 0.846, 0.0353, 0.8085], ["Y", 0.8841, 0.1866, 0.2872], ["Ta", 0.9648, 0.6506, 0.4913], ["Ta", 0.0967, 0.223, 0.5184], ["O", 0.2128, 0.7578, 0.2175], ["O", 0.1177, 0.0517, 0.8381], ["O", 0.9065, 0.5527, 0.3657], ["Y", 0.9966, 0.1894, 0.787], ["O", 0.8462, 0.7474, 0.5603], ["Y", 0.1614, 0.4821, 0.6281], ["O", 0.407, 0.7483, 0.7983], ["Y", 0.3007, 0.0723, 0.3618], ["Y", 0.7346, 0.6502, 0.7149], ["O", 0.5473, 0.151, 0.5695], ["O", 0.0316, 0.0884, 0.6079], ["O", 0.4634, 0.9859, 0.7382], ["O", 0.2652, 0.1425, 0.5645], ["Y", 0.4796, 0.329, 0.1699], ["O", 0.9001, 0.0147, 0.0298], ["O", 0.1291, 0.6558, 0.5402], ["O", 0.2077, 0.023, 0.1789], ["Ta", 0.8838, 0.6426, 0.9713], ["O", 0.3814, 0.0027, 0.0143], ["Y", 0.6714, 0.03, 0.6921], ["O", 0.5897, 0.8709, 0.5233], ["Y", 0.5413, 0.8089, 0.3345], ["Y", 0.2185, 0.7197, 0.8761], ["O", 0.1194, 0.8223, 0.7579], ["O", 0.0223, 0.756, 0.3604], ["Y", 0.8101, 0.4081, 0.4938], ["O", 0.389, 0.9108, 0.2699], ["O", 0.8364, 0.2582, 0.8813], ["O", 0.3373, 0.8498, 0.5761], ["O", 0.2426, 0.5318, 0.814], ["Y", 0.7311, 0.577, 0.2455], ["Y", 0.5686, 0.5967, 0.0229], ["O", 0.6332, 0.8354, 0.7555], ["O", 0.7147, 0.2571, 0.367], ["O", 0.7817, 0.2039, 0.0995], ["Y", 0.4338, 0.5353, 0.7517], ["O", 0.8902, 0.5401, 0.1213], ["O", 0.0926, 0.3077, 0.6718], ["O", 0.9525, 0.7929, 0.1115], ["Y", 0.3511, 0.6038, 0.1963], ["Y", 0.0602, 0.9168, 0.2492], ["Y", 0.2357, 0.7665, 0.4273], ["Y", 0.0417, 0.6343, 0.1935], ["O", 0.0749, 0.2856, 0.9569], ["O", 0.0549, 0.6383, 0.9719], ["Y", 0.4107, 0.1934, 0.7144], ["O", 0.3499, 0.4814, 0.5905], ["O", 0.7531, 0.0664, 0.5201], ["O", 0.1579, 0.378, 0.4596], ["O", 0.1805, 0.5075, 0.1559], ["O", 0.168, 0.942, 0.4272], ["Y", 0.9926, 0.9029, 0.8917], ["Y", 0.1799, 0.9712, 0.6463], ["Y", 0.7828, 0.8826, 0.1402], ["O", 0.6098, 0.5632, 0.8403], ["O", 0.9924, 0.3157, 0.206], ["O", 0.8371, 0.5053, 0.8933], ["O", 0.4041, 0.7624, 0.0435], ["O", 0.4044, 0.4897, 0.0368], ["Ta", 0.6148, 0.134, 0.4156], ["Y", 0.2385, 0.4024, 0.9668], ["Y", 0.908, 0.3565, 0.0389], ["O", 0.9379, 0.26, 0.4649], ["O", 0.3088, 0.2413, 0.8719], ["O", 0.6645, 0.975, 0.0094], ["O", 0.8656, 0.7493, 0.8413], ["O", 0.736, 0.7054, 0.0489], ["O", 0.5012, 0.355, 0.7522], ["O", 0.2925, 0.2696, 0.1233], ["O", 0.3897, 0.4363, 0.2954], ["O", 0.4749, 0.1805, 0.3258], ["O", 0.3978, 0.6757, 0.3859], ["Y", 0.1757, 0.3462, 0.2662], ["Ta", 0.7683, 0.1069, 0.9572], ["Ta", 0.3066, 0.8878, 0.1154], ["Y", 0.5101, 0.9, 0.9109], ["O", 0.1327, 0.1699, 0.3544], ["O", 0.6631, 0.4996, 0.4058], ["O", 0.7295, 0.4539, 0.6571], ["O", 0.6349, 0.1513, 0.8446], ["O", 0.639, 0.4414, 0.1125], ["O", 0.9521, 0.5205, 0.5951], ["Y", 0.7942, 0.9004, 0.4389], ["Ta", 0.4857, 0.815, 0.6493], ["O", 0.8916, 0.9893, 0.2914], ["Y", 0.6796, 0.3711, 0.8168], ["O", 0.7362, 0.7734, 0.3027], ["Y", 0.218, 0.1269, 0.9939], ["Y", 0.4772, 0.515, 0.4549], ["O", 0.547, 0.6547, 0.2108], ["O", 0.5357, 0.6534, 0.6159], ["O", 0.175, 0.8704, 0.0057], ["O", 0.6429, 0.9943, 0.3221]]}, "structure_after_r2scan": {"lattice_angstrom": [[11.285, -0.099, -0.127], [-0.099, 11.301, -0.199], [-0.127, -0.199, 11.251]], "sites_fractional": [["O", 0.8487, 0.03, 0.8053], ["Y", 0.8933, 0.1868, 0.286], ["Ta", 0.9684, 0.6531, 0.4986], ["Ta", 0.0953, 0.2221, 0.5157], ["O", 0.2058, 0.7591, 0.2176], ["O", 0.1149, 0.0503, 0.8303], ["O", 0.902, 0.5564, 0.3703], ["Y", 0.995, 0.1878, 0.7818], ["O", 0.8535, 0.7544, 0.5682], ["Y", 0.1655, 0.4803, 0.6262], ["O", 0.4027, 0.752, 0.7954], ["Y", 0.2998, 0.0737, 0.3611], ["Y", 0.725, 0.6686, 0.7108], ["O", 0.5532, 0.1589, 0.5679], ["O", 0.0327, 0.0858, 0.5999], ["O", 0.4519, 0.9946, 0.7269], ["O", 0.2645, 0.1465, 0.5593], ["Y", 0.4792, 0.3348, 0.165], ["O", 0.9043, 0.0013, 0.0288], ["O", 0.1373, 0.6485, 0.5333], ["O", 0.208, 0.0215, 0.1815], ["Ta", 0.8865, 0.6408, 0.9769], ["O", 0.3805, 0.9993, 0.0219], ["Y", 0.6676, 0.0291, 0.68], ["O", 0.5917, 0.8765, 0.5351], ["Y", 0.5418, 0.8108, 0.3432], ["Y", 0.2192, 0.7194, 0.878], ["O", 0.1217, 0.8196, 0.7512], ["O", 0.0206, 0.7601, 0.3698], ["Y", 0.8075, 0.4138, 0.4888], ["O", 0.3887, 0.9081, 0.2717], ["O", 0.8269, 0.2506, 0.8754], ["O", 0.3342, 0.8512, 0.573], ["O", 0.2489, 0.5302, 0.8133], ["Y", 0.7276, 0.5792, 0.2428], ["Y", 0.5611, 0.6038, 0.0221], ["O", 0.6266, 0.8464, 0.7628], ["O", 0.7204, 0.2552, 0.3609], ["O", 0.7962, 0.2009, 0.0975], ["Y", 0.4385, 0.5365, 0.7521], ["O", 0.8885, 0.5368, 0.1238], ["O", 0.095, 0.3081, 0.6729], ["O", 0.9502, 0.7803, 0.1224], ["Y", 0.3463, 0.6042, 0.1951], ["Y", 0.0601, 0.9143, 0.2469], ["Y", 0.2337, 0.7679, 0.4234], ["Y", 0.0384, 0.6277, 0.2056], ["O", 0.0735, 0.2789, 0.9543], ["O", 0.0553, 0.6392, 0.9715], ["Y", 0.4083, 0.2047, 0.7042], ["O", 0.3591, 0.46, 0.594], ["O", 0.7572, 0.0721, 0.5186], ["O", 0.1618, 0.3741, 0.4586], ["O", 0.1767, 0.5041, 0.1579], ["O", 0.1709, 0.9444, 0.4255], ["Y", 0.9926, 0.9001, 0.8793], ["Y", 0.1828, 0.9737, 0.6455], ["Y", 0.7826, 0.8754, 0.1464], ["O", 0.617, 0.5749, 0.8406], ["O", 0.9953, 0.3208, 0.2085], ["O", 0.8475, 0.4968, 0.8977], ["O", 0.3763, 0.7458, 0.0424], ["O", 0.4033, 0.4838, 0.0394], ["Ta", 0.6187, 0.1362, 0.4119], ["Y", 0.2409, 0.3945, 0.9597], ["Y", 0.9118, 0.3544, 0.0378], ["O", 0.9374, 0.2653, 0.468], ["O", 0.307, 0.2314, 0.8664], ["O", 0.6706, 0.9766, 0.0286], ["O", 0.8598, 0.7451, 0.8481], ["O", 0.7364, 0.6984, 0.0555], ["O", 0.5073, 0.3574, 0.7733], ["O", 0.2922, 0.2671, 0.117], ["O", 0.3862, 0.4364, 0.2928], ["O", 0.4763, 0.1811, 0.3259], ["O", 0.3952, 0.6739, 0.3855], ["Y", 0.1811, 0.3438, 0.2641], ["Ta", 0.777, 0.0959, 0.9587], ["Ta", 0.3036, 0.8834, 0.1165], ["Y", 0.5212, 0.9468, 0.9064], ["O", 0.1239, 0.1668, 0.35], ["O", 0.6564, 0.4973, 0.3978], ["O", 0.7258, 0.4676, 0.6508], ["O", 0.6271, 0.1121, 0.8583], ["O", 0.6347, 0.4476, 0.1076], ["O", 0.957, 0.522, 0.5956], ["Y", 0.8067, 0.9042, 0.4422], ["Ta", 0.4767, 0.8195, 0.6557], ["O", 0.893, 0.988, 0.2918], ["Y", 0.6913, 0.3891, 0.8143], ["O", 0.7356, 0.7743, 0.3111], ["Y", 0.2182, 0.1189, 0.9919], ["Y", 0.4751, 0.5155, 0.4552], ["O", 0.5435, 0.6633, 0.2081], ["O", 0.5303, 0.6576, 0.6152], ["O", 0.1686, 0.876, 0.0033], ["O", 0.6416, 0.9915, 0.3245]]}, "run_times": ["r²SCAN and HSE06 on the channel's crystal in our DFT code (8 atoms): 8 s on 16 vCPUs (Intel Xeon).", "melt, quench and vibrations of the glass with PET-MAD, 6 runs (97 atoms): 1,615 to 3,636 s each on 4 vCPUs (AMD EPYC).", "r²SCAN relaxation of the glass in our DFT code, 6 runs (97 atoms): 122 to 611 s each on 16 vCPUs (AMD EPYC, Intel Xeon).", "levels of the glass in our DFT code, once with HSE06 and twice with dielectric-dependent PBE0, 6 runs (97 atoms): 213 to 469 s each on 16 vCPUs (AMD EPYC, Intel Xeon).", "melt and quench of the insulator on the channel with PET-MAD, 10 runs (272 atoms): 866 to 3,555 s each on 16 vCPUs (AMD EPYC).", "r²SCAN relaxation of the stack in our DFT code, 10 runs (368 atoms): 270 to 540 s each on 16 vCPUs (Intel Xeon)."]}